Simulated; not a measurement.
{"formula": "Sr2CuRhO6", "space_group": "I4/m", "property": "plasma frequency and Fermi velocity", "method": {"name": "r²SCAN", "program": "The DFT code and BoltzTraP2 26.3.1", "known_error": "In our tests on 28 metals, its plasma frequencies missed the measured ones by 13% in the median and were mostly too high, most of all in the magnets Fe and FeSn, at 1.7 and 2.6 times the measured."}, "notes": ["BoltzTraP2 interpolated the bands from 622 irreducible k-points. The sums over the Fermi surface are at 300 K, without spin–orbit coupling. The plasma frequency is Drude's, unscreened. All electrons are taken to have one mean free path λ, which isn't calculated. Correlations that make electrons heavier are left out.", "These are the figures of the magnetic order that is given, and can change much with that order.", "The remaining notes are on the crystal's structure and ground state.", "Without a U, r²SCAN can turn an insulating oxide or halide with moments into a metal.", "r²SCAN can give a metal moments that are too large, or that the real one lacks, and can choose the wrong order."], "caution": "The crystal's structure or ground state is in some doubt; see the notes after the results.", "values": {"plasma_frequency_eV": 2.01, "rms_fermi_velocity_1e5_m_per_s": 3.02, "resistivity_times_mean_free_path_1e-16_ohm_m2": 42.7, "lowest_plasma_frequency_eV": 1.72, "highest_plasma_frequency_eV": 2.49, "resistivity_times_mean_free_path_along_best_axis_1e-16_ohm_m2": 33.0, "resistivity_times_mean_free_path_along_worst_axis_1e-16_ohm_m2": 50.1, "spin_polarisation_of_current_percent": -100}, "structure": {"cell": {"a": 5.436, "c": 8.094}, "sites": [["Sr", "4d", 0, 0.5, 0.25], ["Cu", "2a", 0, 0, 0], ["Rh", "2b", 0, 0, 0.5], ["O", "4e", 0, 0, 0.2597], ["O", "8h", 0.2037, 0.2999, 0]], "relaxed_in": "r²SCAN", "starting_structure": "a calculated one from the Open Quantum Materials Database"}, "ground_state": {"method": "r²SCAN", "program": "dft", "energy_above_hull_meV_per_atom": 25, "magnetic_order": "ferromagnetic"}, "notes_on_the_results": {"notes": ["The plasma frequency is 1.72 eV in the ab plane and 2.49 along c, with a root mean square of 2.01.", "The resistivity times λ is 50.1 × 10⁻¹⁶ Ω m² in the ab plane and 33.0 along c, with a harmonic mean of 42.7.", "The mean plasma frequency is 0.00 eV for the majority spin and 2.01 eV for the minority spin, which add in squares. In these sums the two spins have 0.00 and 0.20 states per eV and atom. With one relaxation time, the current's spin polarisation is 100%, in favour of the minority spin.", "The remaining notes are on the crystal's structure and ground state.", "The crystal's relaxation began in space group P-1 with 10 atoms in the primitive cell, and ended within 0.03 Å of the higher symmetry of space group I4/m.", "The Cu and Rh ions lie on a symmetry axis and, by a rough count from the net moment, may have their d level partly filled. Uniform strains that split it led to no clearly lower state, but no run started from a Jahn–Teller distortion that alternates from ion to ion. So r²SCAN could have missed a gap that needs such a distortion, or an order of the orbitals or charges.", "The ground state leaves out spin–orbit coupling, which is strong on Rh, and can change or remove the moments, and with them the order and any gap."]}, "run_times": {"this_property": ["r²SCAN single point with band energies, 5 runs (10 atoms, 784 k-points, spin-polarised): from 16 s (bands at 87 k-points) to 36 s (bands at 622 k-points) on 16 vCPUs (AMD EPYC), summing to 2.1 min.", "BoltzTraP2, band interpolation and Boltzmann transport, 3 runs (10 atoms, 5 bands): from 4 s (242 irreducible k-points) to 6 s (622 irreducible k-points) on 4 vCPUs (AMD EPYC), summing to 15 s.", "Together these used 34 vCPU-minutes."]}}